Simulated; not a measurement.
{"material": "amorphous SiO₂", "defect": "interstitial Ni", "method": "These results are calculated by density functional theory, in the hybrid HSE06 unless a key names another functional. The film is modelled by 6 periodic cells, with no surface, which were chosen from 12 for a low energy, a wide gap and few dangling bonds. First the learned potential PET-MAD-S 1.6 quenched them from the melt at about 80 K/ps, with springs to keep hot anions from pairing. r²SCAN then aged each by keeping whichever of over 100 local disturbances lowered it, and r²SCAN+rVV10 relaxed it to zero stress. Plain r²SCAN then relaxed its atoms once more. Each site is a random hollow of a cell. The film only relaxes about the defect, and isn't melted or annealed with it, so an impurity that was there during growth may be bonded otherwise. The search can move the defect by a bond or more, and to another place at each charge. Our plane-wave PAW DFT code relaxed each charge at fixed volume and spin, first in r²SCAN (500 eV) from distorted starts and from the neighbouring charges' structures, and then in HSE06 (450 eV) from the best of those, at the k-point (¼, ¼, ¼), with Γ too for the band edges. Spin–orbit coupling and zero-point motion are left out. Charged cells have Kumagai and Oba's correction, and vertical levels that of Gake et al., both in our own code, with the film's dielectric constants from perturbation theory in r²SCAN, at Γ in one to three of its cells.", "known_error": "In our tests, mostly on vacancies, H and main-group guests in oxides and nitrides, a site's thermodynamic level in HSE06 moved by 0.05 eV in VASP at the same structures (root mean square), by 0.2 in a cell four times as large, and by 0.2 with 60% more starts, which moved a mean of six sites by 0.1. Most hardly moved, and a few by 1 eV or more. Those starts moved HSE06's vertical levels by 0.4 eV, and formation energies in both HSE06 and r²SCAN by 0.2, apart from two sites in Si₃N₄. Where we compared them, HSE06's gaps of such cells lay from about 1.5 eV under measured ones (SiO₂ and AlN) to about 1 over (Nb₂O₅), so whether a level near an edge is in a real film's gap isn't settled.", "check_against_measurements": "In HSE06, eleven vertical levels in amorphous oxides were 0.9 eV from measured absorption, photoemission and detrapping energies (root mean square), which misses our bar of 0.6, though an absorption also has the attraction that these leave out. The error in a change was 1.2 eV, against 2.1 for predicting none. HSE06's thermodynamic levels in two silicate glasses failed against redox potentials in melts: under 80% of pairs were in order, and changes were worse than predicting none. A melt compensates each charge and these cells don't, and the errors follow the defect's charge, by about 1 eV for each unit.", "warnings": ["Some of these results are doubtful; see the notes after them."], "definitions": "A level is the Fermi level at which two relaxed charges are equal in energy, whatever barrier lies between them. A vertical level keeps the atoms of its first charge, and has no attraction between electron and hole. Each method's edges are its own highest filled and lowest empty levels of the same cell with nothing added. They can be tail states, and they and the film's own traps can lie on the miscoordinated atoms that a fast quench leaves. U is the level at which a charge gains an electron less that at which it loses one. It is given only at sites where every carrier is on or beside the defect, and the spin on the Ni changes in both steps with no bond between anions made or broken, so its mean needn't be the difference of the mean levels. A carrier counts as spread if under about half of it lies in a sphere of 15 atoms' volume. So small a cell can't hold a shallow, hydrogen-like state. A state with no unpaired electron is spin-restricted. Each method has its own state of each charge, which is the lowest that it found, except that one with a spread carrier has to be 0.7 eV lower to count, and one with a carrier trapped elsewhere 0.5 eV. Charges that weren't tried can be lower, as the film itself can trap further carriers. A bond is any contact within 0.45 Å of the covalent radii's sum that no third atom bridges at over 80°. Formation energies have the Fermi level at the method's own valence edge, and exchange atoms with fcc Ni. They leave out what the glass itself gained, where undoing the defect shows a gain. If the Ni held all the change, its formal valence would be the charge. An atom's spin or share is that in its Voronoi cell.", "charges_tried": ["+2", "+1", "0"], "charges_left_out_as_too_large_for_the_cell": ["+4", "+3"], "site": "5 of 6", "place_angstrom": [2.24, 7.31, 10.79], "the_host_cells_atoms_by_number_of_bonds_in_r2scan": {"O": {"2": 72}, "Si": {"4": 36}}, "structure_before_relaxing_made_from_the_r2scan_host": {"lattice_angstrom": [[11.877, -0.06, -0.297], [-0.068, 11.385, -0.465], [-0.317, -0.476, 11.243]], "positions_angstrom": {"O1": [5.76, 6.25, 10.24], "O2": [6.48, -0.36, 7.38], "O3": [9.84, 4.15, 0.96], "O4": [4.8, 6.81, 7.69], "O5": [5.25, 3.54, -0.12], "O6": [11.4, 9.49, 7.95], "O7": [1.22, 1.02, 10.57], "O8": [0.94, 4.47, 8.99], "O9": [3.06, 2.71, 9.34], "O10": [4.76, 6.53, 3.7], "O11": [6.75, 5.13, 1.15], "O12": [8.39, 1.08, 6.36], "O13": [3.46, 5.29, 9.33], "O14": [11.2, 0.19, 5.59], "O15": [4.84, 10.05, 8.8], "O16": [8.43, 9.53, -0.23], "O17": [0.31, 7.93, 6.27], "O18": [10.52, 5.15, 7.31], "O19": [1.69, 4.62, 3.09], "O20": [1.73, 10.85, 5.32], "O21": [11.64, 9.66, 3.37], "O22": [7.74, 4.56, 10.16], "O23": [7.79, 10.16, 4.8], "O24": [3.38, 1.71, 6.04], "O25": [1.14, 8.69, 1.66], "O26": [3.09, -0.08, 7.99], "O27": [7.16, 10.96, 9.42], "O28": [11.54, 10.78, 1.01], "O29": [11.13, 3.67, 3.34], "O30": [5.88, 9.14, 3.41], "O31": [1.48, 3.14, 5.09], "O32": [8.21, 7.13, 0.59], "O33": [2.55, 6.49, 1.58], "O34": [5.38, 1.32, 9.15], "O35": [4.0, 4.14, 4.92], "O36": [0.9, 0.68, 3.74], "O37": [10.39, 8.42, 1.27], "O38": [9.08, 2.22, 2.79], "O39": [0.43, 2.06, 1.6], "O40": [10.5, 5.2, 9.89], "O41": [5.85, 4.47, 8.34], "O42": [8.43, 3.48, 5.41], "O43": [0.14, 6.98, 8.76], "O44": [8.76, 6.06, 5.4], "O45": [2.18, 11.55, 1.0], "O46": [9.72, 10.61, 9.69], "O47": [0.37, 5.49, 5.24], "O48": [2.37, 10.06, 9.78], "O49": [11.27, 2.87, 10.47], "O50": [2.61, 6.65, 6.09], "O51": [4.87, 4.12, 2.52], "O52": [2.78, 4.05, 7.15], "O53": [8.74, 4.79, 3.16], "O54": [9.83, 7.63, 7.18], "O55": [2.08, 3.88, 0.6], "O56": [8.58, 0.67, 0.89], "O57": [3.46, 8.61, 2.96], "O58": [8.94, 10.24, 7.17], "O59": [8.21, 9.15, 2.38], "O60": [2.93, 8.65, 7.65], "O61": [7.23, 0.16, 3.11], "O62": [4.5, 8.36, 5.51], "O63": [6.49, 4.88, 4.53], "O64": [12.04, 5.45, 0.88], "O65": [10.86, 0.6, 8.24], "O66": [10.53, 2.55, 6.63], "O67": [8.22, 3.13, 7.99], "O68": [8.02, 5.79, 7.86], "O69": [1.38, 7.4, 3.87], "O70": [1.12, 1.52, 7.31], "O71": [4.06, 1.26, -0.15], "O72": [6.72, 2.42, 1.75], "Si73": [2.38, 0.64, 6.76], "Si74": [1.17, 6.89, 5.38], "Si75": [8.08, 4.83, 4.62], "Si76": [5.0, 4.93, 3.92], "Si77": [8.91, 2.57, 6.63], "Si78": [0.38, 11.02, 4.43], "Si79": [1.68, 5.13, 1.58], "Si80": [2.34, -0.01, 11.17], "Si81": [4.96, 5.73, 8.9], "Si82": [11.41, 1.22, 6.86], "Si83": [0.97, 2.71, 0.21], "Si84": [2.16, 7.78, 2.51], "Si85": [0.64, 4.23, 4.26], "Si86": [2.52, 4.12, 8.73], "Si87": [3.27, 9.99, 8.44], "Si88": [7.87, 1.35, 2.16], "Si89": [11.62, 9.34, 1.76], "Si90": [11.41, 7.98, 7.39], "Si91": [5.91, 3.77, 1.33], "Si92": [10.19, 10.55, 8.15], "Si93": [8.62, 11.03, -0.79], "Si94": [7.47, 4.44, 8.57], "Si95": [5.99, -0.18, 8.91], "Si96": [4.7, 8.15, 3.91], "Si97": [9.28, 6.15, 6.92], "Si98": [3.75, 7.59, 6.74], "Si99": [-0.37, 5.43, 8.9], "Si100": [9.73, 3.69, 2.53], "Si101": [0.83, 0.6, 2.14], "Si102": [4.27, 1.99, 10.14], "Si103": [7.25, 6.03, -0.09], "Si104": [7.87, 10.96, 6.2], "Si105": [8.8, 8.56, 1.0], "Si106": [10.65, 4.21, 11.17], "Si107": [7.23, 10.04, 3.3], "Si108": [2.95, 3.27, 5.77], "Ni109": [2.24, 7.31, 10.79]}}, "gap_in_hse06_ev": 7.45, "gap_in_r2scan_ev": 6.3, "levels": [{"charges": "+2/+1", "above_valence_edge_in_hse06_ev": 1.93, "below_conduction_edge_in_hse06_ev": 5.52, "above_valence_edge_in_r2scan_ev": 1.27}, {"charges": "+1/0", "above_valence_edge_in_hse06_ev": 4.92, "below_conduction_edge_in_hse06_ev": 2.53, "above_valence_edge_in_r2scan_ev": 3.52}], "vertical_levels": [{"from_charge": "+2", "to_charge": "+1", "above_valence_edge_in_hse06_ev": 3.56, "below_conduction_edge_in_hse06_ev": 3.89}, {"from_charge": "+1", "to_charge": "+2", "above_valence_edge_in_hse06_ev": 0.49, "below_conduction_edge_in_hse06_ev": 6.96}, {"from_charge": "+1", "to_charge": "0", "above_valence_edge_in_hse06_ev": 7.05, "below_conduction_edge_in_hse06_ev": 0.4}, {"from_charge": "0", "to_charge": "+1", "above_valence_edge_in_hse06_ev": 2.92, "below_conduction_edge_in_hse06_ev": 4.53}], "u_by_charge_in_hse06_ev": {"+1": 2.98}, "states_in_hse06": [{"charge": "+2", "unpaired_electrons": 2, "carriers": "on or beside the defect", "lowest_of_the_charges_tried_at_fermi_levels": "below 1.93 eV", "formation_energy_in_r2scan_ev": -1.75, "correction_included_in_hse06_ev": 2.01, "bonds_of_the_added_Ni": "O at 2.03, O at 2.05, O at 2.12, O at 2.23 Å", "atoms_with_most_spin": [{"atom": "Ni109", "spin": 1.8}], "unpaired_electrons_tried_in_either_method": [0, 2], "starts": {"HSE06": 1, "r²SCAN": 15}, "largest_force_ev_per_angstrom": 0.041, "relaxed_positions_of_atoms_that_moved_over_0.15_angstrom": {"O1": [5.53, 6.05, 10.48], "O4": [4.61, 6.78, 7.85], "O8": [0.89, 4.42, 8.83], "O11": [6.9, 4.96, 1.15], "O13": [3.38, 5.15, 9.53], "O18": [10.39, 5.15, 7.24], "O39": [0.65, 2.12, 1.68], "O44": [8.58, 6.11, 5.36], "O51": [4.76, 4.29, 2.29], "O52": [2.96, 4.08, 7.15], "O55": [2.16, 4.03, 0.6], "O63": [6.51, 4.68, 4.26], "O72": [6.59, 2.3, 1.74], "Si79": [1.54, 5.18, 1.65], "Si99": [-0.46, 5.38, 8.79], "Ni109": [3.59, 4.72, 11.52]}}, {"charge": "+1", "unpaired_electrons": 1, "carriers": "on or beside the defect", "lowest_of_the_charges_tried_at_fermi_levels": "above 1.93 eV and below 4.92 eV", "formation_energy_in_r2scan_ev": -0.48, "correction_included_in_hse06_ev": 0.59, "bonds_of_the_added_Ni": "O at 2.00, O at 2.11, O at 2.12 Å", "atoms_with_most_spin": [{"atom": "Ni109", "spin": 0.97}], "other_minima": [{"uncorrected_energy_over_this_in_hse06_ev": 0.19, "unpaired_electrons": 1}], "unpaired_electrons_tried_in_either_method": [1, 3], "starts": {"HSE06": 2, "r²SCAN": 15}, "largest_force_ev_per_angstrom": 0.029, "relaxed_positions_of_atoms_that_moved_over_0.15_angstrom": {"O1": [5.58, 6.17, 10.36], "Ni109": [3.72, 6.03, 11.37]}}, {"charge": "0", "unpaired_electrons": 0, "carriers": "on or beside the defect", "lowest_of_the_charges_tried_at_fermi_levels": "above 4.92 eV", "formation_energy_in_r2scan_ev": 3.04, "bonds_of_the_added_Ni": "O at 1.81, O at 1.94, Si at 2.22 Å", "unpaired_electrons_tried_in_either_method": [0, 2], "starts": {"HSE06": 1, "r²SCAN": 20}, "largest_force_ev_per_angstrom": 0.022, "relaxed_positions_of_atoms_that_moved_over_0.15_angstrom": {"O7": [1.09, 0.87, 10.47], "O16": [8.59, 9.49, -0.18], "O19": [1.86, 4.66, 2.95], "O27": [7.11, 10.78, 9.47], "O28": [11.36, 10.63, 1.05], "O29": [11.32, 3.61, 3.21], "O31": [1.67, 3.2, 4.99], "O33": [2.65, 6.62, 1.67], "O35": [4.18, 4.19, 5.01], "O36": [0.77, 0.69, 3.65], "O37": [10.38, 8.24, 1.44], "O39": [0.08, 1.84, 1.41], "O45": [1.99, 11.47, 0.93], "O53": [8.93, 4.78, 3.17], "O55": [2.01, 3.48, 0.68], "O57": [3.45, 8.7, 3.08], "O63": [6.61, 4.98, 4.41], "O64": [12.23, 5.4, 0.74], "O71": [3.93, 1.17, -0.14], "Si79": [1.91, 5.03, 1.34], "Si80": [2.21, -0.1, 11.13], "Si83": [0.82, 2.54, 0.14], "Si85": [0.82, 4.24, 4.1], "Si100": [9.88, 3.67, 2.48], "Si101": [0.62, 0.49, 2.06], "Ni109": [2.94, 5.71, 11.26]}}], "notes_on_the_results": {"warnings": ["HSE06 often shares a hole between two O in silica, as at five of our six sites of Al there, where spin resonance finds it on one."]}}